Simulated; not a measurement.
{"formula": "Zr2FeNiSb2", "space_group": "R3m", "property": "refractive index and optical absorption", "method": {"name": "r²SCAN by independent particles, moved to HSE06's gap, without excitons, local fields, phonons or spin–orbit coupling", "program": "dft", "known_error": "In our tests on 54 crystals with direct gaps over 1.2 eV, it missed the refractive index measured below the gap by 3% on average, while Abbe numbers were about a quarter too high, and absorption near the edge was often only half the measured."}, "notes": ["If p, d or f levels of Sb form a band edge, spin–orbit coupling mixes them, which can brighten a weak or forbidden transition, though not one that parity forbids, and can shrink the spread between polarisations.", "The onsets share the error of HSE06's gap. In our tests on eight compounds of Cr, Fe, Co or Ni without moments, HSE06's gap was always wider than the measured one, by 0.5 to 2.3 eV, about as much as it lay above plain r²SCAN's.", "Coordinates of k are in the reciprocal axes of the conventional cell."], "caution": "Some of these results are doubtful; see the notes after them.", "structure": {"cell": {"a": 4.32, "c": 20.992}, "sites": [["Zr", "3a", 0, 0, 0], ["Zr", "3a", 0, 0, 0.4947], ["Fe", "3a", 0, 0, 0.1198], ["Ni", "3a", 0, 0, 0.6233], ["Sb", "3a", 0, 0, 0.2454], ["Sb", "3a", 0, 0, 0.7497]], "relaxed_in": "r²SCAN", "starting_structure": "a calculated one, made by putting other elements into a structure from the Materials Project or the Crystallography Open Database and relaxing it with the learned potential PET-OMat"}, "values": {"refractive_index_at_long_wavelengths": 4.13, "electronic_permittivity": 17.1, "refractive_index_at_589_nm": 6.16, "refractive_index_at_589_nm_by_polarisation": {"across c": 6.21, "along c": 6.08}, "birefringence_at_long_wavelengths": 0.044, "birefringence_at_589_nm": 0.134, "abbe_number": null, "onset_of_direct_absorption_at_1_per_μm_eV": 1.67, "onset_above_band_gap_eV": 0.32, "onset_of_direct_absorption_at_10_per_μm_eV": 2.03, "direct_absorption_at_589_nm_per_μm": 23, "efficiency_of_an_ideal_solar_cell_0.5_μm_thick_by_direct_absorption_percent": 22.9}, "ground_state": {"method": "r²SCAN", "program": "dft", "energy_above_hull_meV_per_atom": 0, "magnetic_order": "none"}, "notes_on_the_results": {"notes": ["Every transition is moved up by 0.41 eV, which makes the least direct gap 1.58 eV, as in HSE06. The band gap in HSE06 is 1.35 eV, and without phonons nothing is absorbed between the two.", "The transition across r²SCAN's least direct gap, at the zone-boundary point k = (0, 0.5, 1), is forbidden or nearly so: its Kane energy 2|p|²/m is under 0.01 eV. The first transition at that point whose mean Kane energy is 1 eV or more lies 2.54 eV higher.", "Some polarisation reaches 1 per μm at 1.65 eV, and at 1.77 eV all of them do, a spread of 0.12 eV. By axis, it is first reached at 1.65 eV across c and 1.77 eV along c.", "Up to 9 eV, the mean ε₂, smoothed, has peaks of 26 at 2.7 eV and 26 at 3.2 eV.", "Light of 589 nm lies above the direct gap, so the index there is the real part of a complex one, which we haven't tested and which can change fast with the wavelength. The mean index rises by 0.0175 from 656 to 486 nm, for an Abbe number of 295.5, which doesn't count, since the crystal absorbs at or near those wavelengths.", "Sunlight (AM1.5G) offers 34.5 mA/cm² above the band gap of 1.35 eV, of which a film 500 nm thick on a mirror, with no reflection at its front, absorbs 23.7 by direct transitions. With only the radiative loss of a perfect absorber with that gap, a film's efficiency would be 22.9%.", "The remaining notes are on the crystal's structure and ground state.", "Without spin–orbit coupling, a narrow gap in r²SCAN of a compound of Sb, Te, Hg or Tl can be too wide as well as too narrow."]}, "run_times": {"this_property": ["HSE06 single point with band energies (6 atoms, 196 k-points, bands at 4 k-points): 63 s on 16 vCPUs (AMD EPYC).", "r²SCAN single point with independent-particle optics, 2 runs (6 atoms, 196 k-points): 17 s (1 k-point for the optics, 29 empty bands) and 6.2 min (43 empty bands) on 4 vCPUs (AMD EPYC).", "Together these used 43 vCPU-minutes."]}}